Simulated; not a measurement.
{"formula": "BaTiO3", "space_group": "C2/c", "property": "spin–orbit splittings at the band edges", "method": {"name": "r²SCAN with spin–orbit coupling", "program": "dft", "known_error": "In our tests on 11 semiconductors with no atom heavier than tellurium, r²SCAN's split-off energies were typically 5% under the measured ones (in Carrier and Wei, arXiv:cond-mat/0403409), while its gaps are usually too narrow, and its spin splittings have had only one test against measurement (Sakano et al., arXiv:1205.3005)."}, "notes": ["The bands, and so the gap, were made self-consistent with spin–orbit coupling, with no atom moved.", "The crystal has an inversion, which with time reversal keeps every level twofold, so no band's spins are split.", "Coordinates of k are in the reciprocal axes of the conventional cell.", "The remaining notes are on the crystal's structure and ground state.", "The crystal lies 113 meV per atom above another structure of this formula, a measured one (COD 9016624) in space group R3m.", "In a wide-gap oxide of Ti, V, Nb, Ta, Mo or W, the gap in r²SCAN is typically 0 to 15% below the measured edge of absorption, by our tests."], "structure": {"cell": {"a": 10.982, "b": 10.933, "c": 6.082, "beta": 102.34}, "sites": [["Ba", "4e", 0, 0.098, 0.25], ["Ba", "4e", 0, 0.6803, 0.25], ["Ti", "8f", 0.2102, 0.4129, 0.2633], ["O", "8f", 0.1254, 0.1084, 0.6736], ["O", "8f", 0.1335, 0.2776, 0.1652], ["O", "8f", 0.1588, 0.4768, 0.5207]], "relaxed_in": "r²SCAN", "starting_structure": "a calculated one from the Alexandria database"}, "values": {"r²SCAN_gap_without_the_coupling_eV": 4.59, "r²SCAN_gap_with_the_coupling_eV": 4.59, "valence_top_at": "zone-boundary point k = (0, 1, 0)", "conduction_bottom_at": "near k = (0.92, 0, −0.1)", "valence_spin_splitting_meV": 0, "valence_spin_splitting_coefficient_α_eV_Å": 0, "conduction_spin_splitting_meV": 0, "conduction_spin_splitting_coefficient_α_eV_Å": 0}, "measured": ["Measured on BaTiO3 (tetragonal, P4mm): band gap 3.3 eV.", "Measured on BaTiO3 (P4mm): band gap 3.1 eV (single crystal).", "Measured on BaTiO3 (P4mm): band gap 3.3 eV (n-type)."], "ground_state": {"method": "r²SCAN", "program": "dft", "energy_above_hull_meV_per_atom": 113, "magnetic_order": "none"}, "notes_on_the_results": {"notes": ["Without the coupling, neither edge is a threefold level that lies clear of the other bands, so no split-off energy is given."]}, "run_times": {"this_property": ["r²SCAN+SOC single point with band energies (20 atoms, 30 k-points, with a search for the band edges over many further k-points): 36 s on 16 vCPUs (AMD EPYC)."]}}